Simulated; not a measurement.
{"formula": "C20H5F5", "space_group": "P-1", "property": "refractive index and optical absorption", "method": {"name": "r²SCAN+rVV10 by independent particles, moved to HSE06's gap, without excitons, local fields, phonons or spin–orbit coupling", "program": "dft", "known_error": "In our tests on three crystals of molecules or rare-gas atoms the refractive index was 6 to 9% too high, partly because their relaxed cells are denser than the measured ones."}, "notes": ["Local fields, which are strong in a molecule or a molecular ion, would lower the index most along its bonds, and can halve the birefringence.", "The onsets rest on HSE06's gap, which is too narrow in such crystals, and leave out excitons, which lower a real edge and so take back much of that error, or reverse it. In our two tests, that gap lay 0.3 and 0.4 eV above the measured edge of absorption.", "Coordinates of k are in the reciprocal axes of the conventional cell.", "The remaining notes are on the crystal's structure and ground state.", "In a crystal of molecules, the gap in r²SCAN+rVV10 was typically 35 to 45% narrower than by G₀W₀ in our tests."], "values": {"refractive_index_at_long_wavelengths": 2.2, "electronic_permittivity": 5.53, "refractive_index_at_589_nm": 2.67, "refractive_index_at_589_nm_by_polarisation": {"at 33° from a": 1.56, "at 47° from c": 1.79, "at 36° from b": 4.64}, "birefringence_at_long_wavelengths": 1.887, "birefringence_at_589_nm": 3.08, "abbe_number": null, "onset_of_direct_absorption_at_1_per_μm_eV": 2.55, "onset_above_band_gap_eV": 0.01, "onset_of_direct_absorption_at_10_per_μm_eV": 2.61, "direct_absorption_at_589_nm_per_μm": 0, "efficiency_of_an_ideal_solar_cell_0.5_μm_thick_by_direct_absorption_percent": 11.3}, "structure": {"cell": {"a": 7.294, "b": 7.71, "c": 13.869, "alpha": 89.27, "beta": 96.71, "gamma": 112.35}, "sites": [["C", "2i", 0.0713, 0.0162, 0.2204], ["C", "2i", 0.0906, 0.1588, 0.2855], ["C", "2i", 0.1267, 0.0581, 0.1275], ["C", "2i", 0.1668, 0.3467, 0.258], ["C", "2i", 0.1829, 0.4916, 0.3229], ["C", "2i", 0.195, 0.6202, 0.3774], ["C", "2i", 0.2032, 0.2442, 0.0998], ["C", "2i", 0.2114, 0.7654, 0.4335], ["C", "2i", 0.2241, 0.3882, 0.1642], ["C", "2i", 0.2294, 0.9042, 0.4825], ["C", "2i", 0.2527, 0.0555, 0.5347], ["C", "2i", 0.2415, 0.5868, 0.8454], ["C", "2i", 0.26, 0.733, 0.9073], ["C", "2i", 0.2719, 0.1946, 0.5839], ["C", "2i", 0.2891, 0.34, 0.6402], ["C", "2i", 0.3015, 0.4696, 0.6939], ["C", "2i", 0.3173, 0.6179, 0.7556], ["C", "2i", 0.3535, 0.9166, 0.8798], ["C", "2i", 0.4137, 0.8054, 0.731], ["C", "2i", 0.4322, 0.9531, 0.792], ["H", "2i", 0.0137, 0.872, 0.2426], ["H", "2i", 0.0487, 0.1275, 0.3579], ["H", "2i", 0.1111, 0.946, 0.0769], ["H", "2i", 0.2457, 0.2767, 0.0274], ["H", "2i", 0.2832, 0.5332, 0.1434], ["F", "2i", 0.1478, 0.4116, 0.8725], ["F", "2i", 0.1885, 0.6991, 0.9927], ["F", "2i", 0.3703, 0.0587, 0.9383], ["F", "2i", 0.4921, 0.8422, 0.6481], ["F", "2i", 0.5281, 0.1296, 0.7686]], "relaxed_in": "r²SCAN+rVV10", "starting_structure": "a measured one from the Crystallography Open Database"}, "ground_state": {"method": "r²SCAN+rVV10", "program": "dft", "energy_above_hull_meV_per_atom": 555, "magnetic_order": "none"}, "notes_on_the_results": {"notes": ["Every transition is moved up by 0.54 eV, which makes the least direct gap 2.55 eV, as in HSE06. That is also its band gap, to within 0.02 eV.", "The transition across r²SCAN+rVV10's least direct gap, at the zone-boundary point k = (0, 0, 0.5), is forbidden or nearly so: its Kane energy 2|p|²/m is under 0.01 eV. The first transition at that point whose mean Kane energy is 1 eV or more lies 0.07 eV higher. But absorption is strong just above that gap, so the transition across the least direct gap doesn't describe the edge.", "Some polarisation reaches 1 per μm at 2.55 eV, and at 3.02 eV all of them do, a spread of 0.47 eV. The first polarisation lies at 36° from b and the last at 38° from c, 89° apart.", "Up to 10 eV, the mean ε₂, smoothed by 0.1 eV, has 6 peaks, of which the lowest in energy and the most prominent are 29 at 2.8 eV, 17 at 3.5 eV, 1.8 at 5.1 eV and 3.5 at 5.9 eV.", "The mean index rises by 1.2277 from 656 to 486 nm, for an Abbe number of 1.4, which doesn't count, since the crystal absorbs at or near those wavelengths.", "The mean indices, the absorption, its onsets and the efficiency are from n and k averaged over the three principal polarisations, whose permittivities are the eigenvalues of the complex tensor. The electronic permittivity is the mean of those eigenvalues in the static limit, and so needn't be the mean index squared.", "Sunlight (AM1.5G) offers 5.7 mA/cm² above the band gap of 2.54 eV, of which a film 500 nm thick on a mirror, with no reflection at its front, absorbs 5.5. With only the radiative loss of a perfect absorber with that gap, a film's efficiency would be 11.3%.", "The remaining notes are on the crystal's structure and ground state.", "Its volume ends 7% smaller than in the measured structure from which it began. The calculation leaves out thermal and zero-point expansion."]}, "run_times": {"this_property": ["HSE06 single point with band energies (60 atoms, 12 k-points, bands at 6 k-points): 83 s on 32 vCPUs (Intel Xeon).", "r²SCAN+rVV10 single point with independent-particle optics (60 atoms, 24 k-points, 281 bands, k·p interpolation between the k-points): 46 s on 16 vCPUs (AMD EPYC).", "r²SCAN+rVV10 single point with independent-particle optics (60 atoms, 24 k-points, 1 k-point for the optics, 81 empty bands): 51 s on 16 vCPUs (Intel Xeon).", "Together these used 70 vCPU-minutes."]}}